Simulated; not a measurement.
{"formula": "BaCa(CO3)2", "space_group": "P321", "property": "point defect", "of": {"defect": "interstitial Ca"}, "method": {"name": "HSE06 supercell at one k-point, with the atoms held where r²SCAN left them after a search in PBEsol, and corrected for its size", "program": "VASP 6.6.1, with our DFT code for the band gap and the permittivities, and pydefect 0.10.1 for the correction"}, "notes": ["Charges from +2 to 0 were calculated, in a supercell of 90 atoms whose images lie 10.6 Å apart. There, at one mean-value k-point, away from Γ, VASP relaxed eight defect structures with PBEsol, and then, with r²SCAN, the best at each charge that the defect held. A relaxation stops, often at its first step in the second functional, once it is predicted to gain under 4 meV more in the first or 8 meV in the second, and that gain is counted. One that runs out of steps may have up to 50 meV left. The size correction (after Kumagai and Oba) uses a static permittivity of 7.0 to 7.9 by axis.", "Only its likeliest places were calculated, so a lower one may have been missed. Only the nearest neighbours are listed, so longer bonds may be left out.", "The remaining notes are on the crystal's structure and ground state.", "The gap in r²SCAN is typically 20 to 30% too narrow, by our tests."], "caution": "Some of these results are doubtful; see the notes after them.", "values": {"host_band_gap_eV": 6.1, "stable_charges": [2, 0], "further_charges_may_be_stable": true, "transition_levels": [{"charges": "+2/0", "above_valence_band_eV": 3.81, "below_conduction_band_eV": 2.29}]}, "structure": {"cell": {"a": 8.69, "c": 6.125}, "sites": [["Ba", "3e", 0.3122, 0, 0], ["Ca", "3f", 0.6387, 0, 0.5], ["C", "2c", 0, 0, 0.2656], ["C", "2d", "1/3", "2/3", 0.1833], ["C", "2d", "1/3", "2/3", 0.6439], ["O", "6g", 0.0051, 0.8547, 0.2593], ["O", "6g", 0.1791, 0.6539, 0.1807], ["O", "6g", 0.1902, 0.5139, 0.6401]], "relaxed_in": "r²SCAN", "starting_structure": "a measured one from the Crystallography Open Database"}, "ground_state": {"method": "r²SCAN", "program": "our DFT code", "energy_above_hull_meV_per_atom": 0, "magnetic_order": "none"}, "notes_on_the_results": {"notes": ["VASP then ran HSE06 on three of the defect's structures and on the perfect cell, with the atoms held. Those are the states that were stable in r²SCAN or might become so, and the hybrid hasn't tested any other charge. The valence-band top is the perfect cell's highest level, moved by r²SCAN's step from its k-point to the true top, and the gap of 6.1 eV is HSE06's by our DFT code.", "As the Fermi level rises through the gap, the defect's charge goes from +2 to 0. (+2/0) lies 3.81 eV above the valence-band top and 2.29 eV below the conduction-band bottom. It takes more than one electron at once (negative U), and there the charge +1 lies 0.75 eV higher. No negative state was found to be stable in the gap.", "Counting from the valence-band top, the study from r²SCAN's energies, in the same gap, has (+2/0) at 3.71 eV.", "At a charge of +2, it has 7 O at 2.21 to 2.55 Å. At a charge of 0, it has 6 O at 2.22 to 2.37 Å and 2 C at 2.46 Å.", "No run was made at a negative charge, since the search stops where PBEsol shows no level of the defect's own for more electrons, so such a state isn't ruled out.", "HSE06 often makes so wide a gap too narrow, by a few tenths of an eV or, in the widest, by over 2 eV, so levels may lie further from one edge or both than is given, and one just inside the true gap may be missed.", "Another form of this crystal is 3 meV per atom lower, so this one may be unstable to a distortion that this supercell can't hold."], "on_the_method": {"known_error": "This sort of defect wasn't checked systematically, but donors' levels deeper than 0.1 eV were 0.3 eV from measured ones on average, and anion vacancies' 0.5 eV."}}, "run_times": {"this_property": ["Our DFT code, r²SCAN single point (30 atoms, 36 k-points): 22 s on 4 vCPUs (AMD EPYC).", "Our DFT code, HSE06 single point (30 atoms, 18 k-points): 71 s on 16 vCPUs (AMD EPYC).", "Our DFT code, r²SCAN single point with band energies (30 atoms, 60 k-points, bands at 4 k-points): 23 s on 4 vCPUs (AMD EPYC).", "Our DFT code, r²SCAN DFPT Γ-point phonons, permittivity and Born charges with their ground state (30 atoms, 36 k-points, further k-points of its own for the field's response): 93 s on 16 vCPUs (AMD EPYC).", "pydefect, finite-size charge corrections, 10 runs: 2 s each on 4 vCPUs, summing to 20 s.", "Its runs, timed or not, include those on the perfect crystal, and the semilocal search for the defect's structures."]}}